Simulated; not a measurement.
{"formula": "PbAc2Br2", "space_group": "R-3m", "property": "spin–orbit splittings at the band edges", "method": {"name": "r²SCAN with spin–orbit coupling", "program": "dft", "known_error": "In our tests on 11 semiconductors with no atom heavier than tellurium, r²SCAN's split-off energies were typically 5% under the measured ones (in Carrier and Wei, arXiv:cond-mat/0403409), while its gaps are usually too narrow, and its spin splittings have had only one test against measurement (Sakano et al., arXiv:1205.3005)."}, "notes": ["The bands, and so the gap, were made self-consistent with spin–orbit coupling, with no atom moved.", "The crystal has an inversion, which with time reversal keeps every level twofold, so no band's spins are split.", "Coordinates of k are in the reciprocal axes of the conventional cell.", "The remaining notes are on the crystal's structure and ground state.", "The ground state's two gaps alone don't show whether spin–orbit coupling has inverted the bands.", "Without spin–orbit coupling, the gap in r²SCAN+rVV10 of a compound of Pb, Bi or Po can be far wider than the real one, as it is in PbTe and Bi₂Te₃.", "With spin–orbit coupling a gap in r²SCAN+rVV10 is usually too narrow, unless the bands are inverted, so it needn't be nearer the real one than the gap without."], "caution": "Some of these results are doubtful; see the notes after them.", "values": {"r²SCAN_gap_without_the_coupling_eV": 0.57, "r²SCAN_gap_with_the_coupling_eV": 0.26, "valence_top_at": "Γ", "conduction_bottom_at": "zone-boundary point k = (0, 0.5, 1)", "valence_spin_splitting_meV": 0, "valence_spin_splitting_coefficient_α_eV_Å": 0, "conduction_spin_splitting_meV": 0, "conduction_spin_splitting_coefficient_α_eV_Å": 0}, "structure": {"cell": {"a": 4.778, "c": 29.721}, "sites": [["Pb", "3a", 0, 0, 0], ["Ac", "6c", 0, 0, 0.3962], ["Br", "6c", 0, 0, 0.2139]], "relaxed_in": "r²SCAN+rVV10", "starting_structure": "a calculated one from the Alexandria database"}, "ground_state": {"method": "r²SCAN+rVV10", "program": "dft", "energy_above_hull_meV_per_atom": 50, "magnetic_order": "none"}, "notes_on_the_results": {"notes": ["In so narrow a gap the coupling may have inverted the bands, which this calculation doesn't check.", "Without the coupling, the valence edge at Γ has three levels within 1.13 eV. With it, the second pair of levels there lies 530 meV lower than the first, and the third 1.72 eV lower. The closest fit to one threefold level has a split-off energy of 1.03 eV. That doesn't count as a value, since levels so far apart may be unrelated, and fit by chance.", "Without the coupling, the conduction edge isn't a threefold level that lies clear of the other bands, so it gets no split-off energy."]}, "run_times": {"this_property": ["r²SCAN single point, 2 runs (5 atoms): 10 s (50 k-points) and 23 s (242 k-points) on 4 vCPUs (Intel Xeon).", "r²SCAN single point with band energies, 2 runs (5 atoms, 196 k-points): 24 s (bands at 26 k-points) and 41 s (bands at 95 k-points) on 4 vCPUs (Intel Xeon).", "r²SCAN+SOC single point with band energies (5 atoms, 100 k-points, with a search for the band edges over many further k-points): 74 s on 16 vCPUs (Intel Xeon).", "Together these used 26 vCPU-minutes."]}}